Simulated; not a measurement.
{"formula": "TaSi2", "space_group": "P6_422", "property": "lattice thermal conductivity", "of": {"temperature_K": 300}, "method": {"name": "the phonons' Boltzmann equation with three-phonon, four-phonon and isotope scattering but none by electrons, and wave-like tunnelling between branches, on forces from r²SCAN", "program": "The DFT code, phono3py 4.13 and FourPhonon 1.3, with our own scripts for the force constants", "known_error": "In our test on six metals, against the lattice's part in published calculations that have the electrons' scattering, three came within 15% and three were about 2 to 4 times too high, and four carbides and nitrides that we checked for their high values were 4 to 9 times too high."}, "notes": ["The conductivity is a mean over directions, for the perfect lattice as it is at 0 K, whether or not that survives to this temperature.", "The force constants were fitted to the forces in 100 randomly displaced supercells, without the long-range forces of Born charges, which need a gap.", "In r²SCAN the crystal has no gap, or one of under 0.1 eV. Heat that electrons carry, which is most of a good metal's, is left out, and so is their scattering of phonons. In our test, InAs, InSb and black phosphorus, whose calculated gaps are under 0.1 eV, came within 13% of their measured conductivities. Cu, TiC and θ-TaN came within 15% of the lattice's part in published calculations that have that scattering, but W was 4 times as high. Al was about 2 to 3.5 times as high as published even without it. TiN, HfN, TaC and NbC, which were checked for their high values, were 4 to 9 times as high as published lattice parts.", "The strongest bonds set the cubic forces' share, which says little of a loosely held atom.", "The carriers' medians are weighted by the heat that each mode carries, and that of the free path needn't be the product of the other two. These medians follow whichever modes still carry the heat, so more scattering can raise them.", "Branches are counted from the lowest at each wavevector.", "The phonons' mesh has 1,089 wavevectors, and a listed mode's share of the heat is that of all its equivalent wavevectors together. The modes nearest Γ also stand for the longer waves that the mesh misses, so their shares, and those of the lowest frequencies, depend on the mesh.", "Tunnelling between branches is in the conductivity, and is left out of the shares of the heat and of the medians. Tunnelling isn't calculated again for any figure in grains, with one isotope or without four-phonon scattering.", "The grains' walls are taken to scatter every phonon.", "The heat capacity and the diffusivity too are the vibrations' alone.", "The supercells' electrons are smeared by 0.2 eV, which weakens any anomaly that comes from the Fermi surface.", "Wavevectors q are in the reciprocal axes of the conventional cell.", "The values leave out spin–orbit coupling."], "caution": "Some of these results are doubtful; see the notes after them.", "values": {"conductivity_W_per_m_K": 20, "conductivity_by_axis_W_per_m_K": {"a": 18, "b": 18, "c": 24}, "isotopically_pure_conductivity_W_per_m_K": 20, "conductivity_in_100_nm_grains_W_per_m_K": 8.3, "lattice_thermal_diffusivity_mm2_per_s": 7.8, "isochoric_heat_capacity_MJ_per_m3_K": 2.5, "heat_carriers": {"median_free_path_nm": 180, "median_speed_km_per_s": 3.8, "median_lifetime_ps": 39, "percent_of_heat_capacity_that_carries_half_the_heat": 0.61}, "frequency_below_which_heat_is_carried_cm-1": {"50%": 71, "90%": 132}, "percent_of_heat_by_frequency_cm-1": {"0 to 25": 5, "25 to 50": 22, "50 to 75": 25, "75 to 100": 22, "100 to 125": 13, "125 to 150": 5, "150 to 175": 1, "175 to 200": 0, "200 to 225": 1, "over 225": 4}, "percent_of_heat_by_branch": {"1": 29, "2": 26, "3": 31, "4": 5, "5": 2, "6": 0, "7 to 27": 6}, "modes_that_carry_the_most_heat": [{"branch": 3, "at": "q = (1/11, 0, 1/9)", "equivalent_wavevectors": 12, "frequency_cm-1": 60, "speed_km_per_s": 6.1, "lifetime_ps": 84, "percent_of_heat": 8.9}, {"branch": 1, "at": "q = (1/11, 0, 0)", "equivalent_wavevectors": 6, "frequency_cm-1": 29, "speed_km_per_s": 3.9, "lifetime_ps": 180, "percent_of_heat": 4.9}, {"branch": 3, "at": "q = (1/11, 0, 0)", "equivalent_wavevectors": 6, "frequency_cm-1": 47, "speed_km_per_s": 6.2, "lifetime_ps": 58, "percent_of_heat": 3.9}, {"branch": 3, "at": "q = (0, 0, 1/9)", "equivalent_wavevectors": 2, "frequency_cm-1": 41, "speed_km_per_s": 7.1, "lifetime_ps": 150, "percent_of_heat": 3.4}, {"branch": 3, "at": "q = (1/11, 0, 2/9)", "equivalent_wavevectors": 12, "frequency_cm-1": 88, "speed_km_per_s": 5.8, "lifetime_ps": 42, "percent_of_heat": 3.1}, {"branch": 2, "at": "q = (1/11, 0, 1/9)", "equivalent_wavevectors": 12, "frequency_cm-1": 39, "speed_km_per_s": 4.1, "lifetime_ps": 60, "percent_of_heat": 2.9}, {"branch": 1, "at": "q = (1/11, 0, 1/9)", "equivalent_wavevectors": 12, "frequency_cm-1": 37, "speed_km_per_s": 3.9, "lifetime_ps": 63, "percent_of_heat": 2.8}, {"branch": 2, "at": "q = (0, 0, 1/9)", "equivalent_wavevectors": 2, "frequency_cm-1": 23, "speed_km_per_s": 3.9, "lifetime_ps": 390, "percent_of_heat": 2.7}], "heat_capacity_weighted_anharmonic_linewidth_percent_of_frequency": 0.54, "cubic_forces_at_classical_thermal_displacements_percent_of_harmonic": 13, "four_phonon_percent_of_heat_carrying_phonons_scattering": 2, "tunnelling_percent_of_conductivity": 1}, "measured": ["Measured: thermal conductivity 0.38 W/(cm K) (hexagonal).", "Measured: thermal conductivity 22 W/(m K) (298 K).", "Measured: thermal conductivity 21.8 W/(m K) (298 K)."], "structure": {"cell": {"a": 4.779, "c": 6.555}, "sites": [["Ta", "3c", 0.5, 0, 0], ["Si", "6i", 0.1583, 0.3166, 0]], "relaxed_in": "r²SCAN", "starting_structure": "a measured one from the Crystallography Open Database"}, "ground_state": {"method": "r²SCAN", "program": "dft", "energy_above_hull_meV_per_atom": 0, "magnetic_order": "none"}, "notes_on_the_results": {"notes": ["Its phonons live so long that scattering by electrons, which is left out, may well dominate. So the conductivity may be several times too high, and fall too fast with temperature.", "The conductivity would be 2% higher without four-phonon scattering, and unchanged in the relaxation-time approximation.", "Our own correction for the longest sound waves, which phono3py's mesh samples poorly, gives 14% of the conductivity.", "A separate calculation of its harmonic spectrum, by frozen waves, found no imaginary mode at its own wavevectors."]}, "run_times": {"this_property": ["Drawing of randomly displaced supercells: 1 s on 4 vCPUs (AMD EPYC).", "r²SCAN single point, 100 runs: from 8 s (27 atoms, 50 k-points) to 39 s (45 atoms, 96 k-points) on 16 vCPUs, summing to 26 min.", "r²SCAN single point, 4 runs (27 atoms, 3×3×3 k-mesh): 11 to 15 s each on 4 vCPUs (AMD EPYC), summing to 48 s.", "phono3py and FourPhonon, phonon Boltzmann transport with three-phonon scattering and randomly sampled four-phonon processes, after a fit of force constants to given forces (9 atoms, 1,089 three-phonon q-points): 2.2 min on 16 vCPUs (Intel Xeon).", "Together these used 7.7 vCPU-hours."]}}